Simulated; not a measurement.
{"formula": "MgCd2ZnO4", "space_group": "Imma", "property": "doping limits", "method": {"name": "r²SCAN supercells of the charged native defects, at one k-point, corrected for their size, and set against HSE06's band edges", "program": "VASP 6.6.1, with our DFT code for the band edges and the permittivity, and pydefect 0.10.1 for the correction", "known_error": "Where two crystals' limits differed by 0.75 eV or more, the one with the lower value had reached the higher measured carrier density in 26 of 26 p-type pairs, mostly against three oxides, and 36 of 47 n-type ones, and in wide gaps the limits can be too hopeful by 0.7 eV or more."}, "notes": ["A limit is the Fermi level at which the first of these native defects costs nothing, and says nothing of whether a dopant dissolves or is shallow.", "The remaining notes are on the crystal's structure and ground state.", "The gap of an oxide of Zn, Cd, In or tetravalent Sn in r²SCAN is often half the real one."], "caution": "Some of these results are doubtful; see the notes after them.", "values": {"host_band_gap_eV": 1.92, "p_type_limit_above_valence_band_eV": 0.49, "n_type_limit_below_conduction_band_eV": -0.79, "growth_for_these_limits": "the best for each doping"}, "structure": {"cell": {"a": 6.327, "b": 6.345, "c": 8.975}, "sites": [["Mg", "4c", 0.25, 0.25, 0.25], ["Cd", "4a", 0, 0, 0], ["Cd", "4d", 0.25, 0.25, 0.75], ["Zn", "4b", 0, 0, 0.5], ["O", "8h", 0, 0.0206, 0.2577], ["O", "8i", 0.2314, 0.25, 0.4894]], "relaxed_in": "r²SCAN", "starting_structure": "a calculated one from the Alexandria database"}, "ground_state": {"method": "r²SCAN", "program": "our DFT code", "energy_above_hull_meV_per_atom": 77, "magnetic_order": "none"}, "notes_on_the_results": {"notes": ["The limits are from vacancies of Mg, Cd, Zn and O; interstitial Mg, Cd, Zn and O; the antisites O on Mg, O on Cd, O on Zn, Mg on O, Cd on O and Zn on O. Net charges are in brackets, with any spin. With its electrons paired, each is taken at its usual charges, or, if it has none, at growing charges of both signs, up to one that is too great for it, and beyond 4 only as far as its ions' full charges lead. Unpaired electrons are tried where one of those states has a level for them. A listed state needn't be the defect's stable one anywhere in the gap, and at a high charge may include carriers that the host traps beside it. The supercell has 96 atoms, and its images lie 11.0 Å apart. There, at one mean-value k-point, away from Γ, VASP relaxed 104 defect structures with PBEsol, and then, with r²SCAN, each defect's best at each charge that it held. A relaxation stops, often at its first step in the second functional, once it is predicted to gain under 4 meV more in the first or 8 meV in the second, and that gain is counted. One that runs out of steps may have up to 50 meV left. The size correction (after Kumagai and Oba) uses a static permittivity of 17.7 to 18.5 by axis.", "Aligned by the mean electrostatic potential, HSE06's valence-band top lies 0.81 eV below r²SCAN's, and its conduction-band bottom 0.15 eV above r²SCAN's, whose gap is 0.96 eV with the supercell's settings. The chemical potentials are bounded by the crystal's competing phases, calculated in our DFT code with r²SCAN at 0 K, and by O₂ at 1000 K and 1 bar, with free energies from CODATA and the NIST-JANAF tables. Any lower form of its own formula is ignored. These energies put the crystal 77 meV per atom above its competing phases of other formulas, so it is taken as level with them, which narrows the chemical potentials' range or fixes them. No growth is in equilibrium with so unstable a crystal. Its own atoms' chemical potentials are on average 0.08 eV higher than those that are used, and one element's may be many times that, which could shift a limit either way.", "p-type limit: 0.49 eV, counted from the valence-band top into the gap. With the Fermi level there, the O vacancy (2+) costs nothing. This is with chemical potentials, counted from the elements at 0 K, of −4.85 eV for Mg, −1.41 eV for Cd, −2.17 eV for Zn and −1.10 eV for O, in equilibrium with O₂ gas at 1000 K and 1 bar, solid CdO from the Materials Project, solid MgO from the Materials Project and solid ZnO from the Materials Project.", "In that growth, with the Fermi level at the valence-band top, the formation energies, in the order in which the donors would pin it, are −0.97 eV for the O vacancy (2+), 0.85 eV for Cd on O (4+), 0.93 eV for Mg on O (4+), 1.00 eV for Zn on O (4+), 0.58 eV for interstitial Zn (2+), 0.77 eV for interstitial Cd (2+), 1.49 eV for Zn on O (3+, spin 1/2), 1.87 eV for Cd on O (3+, spin 1/2), 0.75 eV for the O vacancy (+, spin 1/2), 1.52 eV for interstitial Mg (2+), 2.29 eV for Mg on O (3+, spin 1/2), 2.21 eV for Zn on O (2+), 2.53 eV for Cd on O (2+), 3.79 eV for Mg on O (2+), 6.89 eV for O on Cd (2+), 4.67 eV for O on Mg (+, spin 1/2) and 5.17 eV for O on Zn (+, spin 1/2). For a lower form of Mg on O (4+) and a lower form of Zn on O (4+) there is only a rough estimate from PBEsol, by which each would pin the Fermi level later. Around the O vacancy (2+), its nearest Mg (at first 2.15 Å away) moves about 0.2 Å outwards, its 2 nearest Zn (at first 2.16 Å away) move about 0.15 Å outwards, and its 3 nearest Cd (at first 2.33 Å away) move about 0.05 Å outwards.", "n-type limit: −0.79 eV, counted from the conduction-band bottom into the gap, and so inside the band. Only with the Fermi level there would the Cd vacancy (2−) cost nothing. This is with chemical potentials, counted from the elements at 0 K, of −3.43 eV for Mg, 0.00 eV for Cd, −0.76 eV for Zn and −2.51 eV for O, in equilibrium with elemental Cd, solid CdO from the Materials Project, solid MgO from the Materials Project and solid ZnO from the Materials Project.", "In that growth, with the Fermi level at the conduction-band bottom, the formation energies, in the order in which the acceptors would pin it, are 1.59 eV for the Cd vacancy (2−), 2.22 eV for the Zn vacancy (2−), 2.32 eV for the Mg vacancy (2−), 8.22 eV for O on Mg (4−), 8.55 eV for O on Cd (4−), 6.88 eV for O on Cd (3−, spin 1/2), 9.23 eV for O on Zn (4−), 7.61 eV for O on Mg (3−, spin 1/2), 7.95 eV for O on Zn (3−, spin 1/2), 5.71 eV for O on Cd (2−), 5.79 eV for interstitial O (2−), 6.44 eV for O on Zn (2−), 6.52 eV for O on Mg (2−), 5.17 eV for interstitial O (−, spin 1/2), 6.98 eV for O on Zn (−, spin 1/2), 7.17 eV for O on Mg (−, spin 1/2) and 7.19 eV for O on Cd (−, spin 1/2). Where a defect costs more at a greater charge, by these energies it never takes that charge with the Fermi level in the gap. Around the Cd vacancy (2−), its 6 nearest O (at first 2.32 Å away) move about 0.1 Å outwards.", "O on Mg (2+), O on Cd (4+), O on Cd (3+), O on Cd (+), O on Zn (2+), O on Zn (4+) and O on Zn (3+) are left out, since each doesn't hold that charge here, and takes electrons from the valence band or from distant atoms. Mg on O (2−), Mg on O (−), Cd on O (2−), Cd on O (−), Zn on O (2−) and Zn on O (−) are left out, since each doesn't hold that charge here, and gives electrons to the conduction band or to distant atoms. Whether a defect holds a charge was tested only in PBEsol or r²SCAN, so a state that is left out might be held with the Fermi level between r²SCAN's band edge and HSE06's. Both limits lie beyond r²SCAN's own band edges, so such a state could pin the Fermi level sooner. A hole or an electron in a wide orbital that is made of a band's own states is taken to move with that band's edge from r²SCAN to HSE06. The formation energies above include that change, which is 3.25 eV for O on Cd (2+), 0.81 eV for O on Zn (+, spin 1/2) and 0.81 eV for O on Cd (−, spin 1/2). Far inside a band, a charge state that wasn't calculated can form first. So may one that the defect doesn't hold at the band's edge. Such a limit can therefore be too hopeful, by up to about 1 eV."]}, "run_times": {"this_property": ["Our DFT code, r²SCAN single point (16 atoms, 4×4×4 k-mesh): 14 s on 4 vCPUs (Intel Xeon Platinum 8488C).", "Our DFT code, HSE06 single point with band energies, 2 runs (16 atoms, 75 k-points): 45 s (bands at 3 k-points) and 59 s (bands at 1 k-point) on 16 vCPUs (AMD EPYC).", "Our DFT code, r²SCAN single point with band energies (16 atoms, 5×5×5 k-mesh, bands at 4 k-points): 6 s on 16 vCPUs (AMD EPYC).", "Our DFT code, r²SCAN DFPT Γ-point phonons, permittivity and Born charges with their ground state (16 atoms, 5×5×5 k-mesh, 7×7×7 k-mesh for the density and further k-points of its own for the field's response): 96 s on 16 vCPUs (AMD EPYC).", "pydefect, finite-size charge corrections, 139 runs: 1 to 4 s each on 4 vCPUs, summing to 4.1 min.", "Its runs, timed or not, include those on the perfect crystal, and any on an element, but not those behind its hull of competing phases."]}}